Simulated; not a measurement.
{"series": "A molecule breaks one of a surface atom's bonds (the etchant: H₂O; the surface: Ge(111), with one Br on each top Ge atom; the site: 1; the bond: to Br; the atom's end groups: Br; the atom's bonds to the solid: 3)", "what_changes": "the proton's relay", "about": "These values are gathered from the members' own records, and the series may have further members that aren't given here. A pair of members is compared in the methods that have both. The methods disagree on it if two put it in opposite orders, each by more than any stated margin, and it's otherwise too close to tell if one is within that margin. Signs are counted likewise. A percentage is null where the mean size is within the margin. Agreement between methods doesn't show that they're right.", "quantities": [{"quantity": "the barrier from the lowest earlier minimum on the surface to the saddle, in eV", "methods_and_checks": ["Plane-wave PAW DFT on slabs in the DFT code, with no zero-point terms. A learned potential proposed the structures, r²SCAN+rVV10 converged them, and any other method is a single point on those. Where 17 saddles from the same search were set against experiments, mostly for small molecules on silicon and metals, r²SCAN+rVV10's energy from the gas was off by 0.38 eV on average (70% of their mean size), and too low in 16. Against seven measured activation energies of eliminations from silanes, halodisilanes and germanes in the gas, r²SCAN+rVV10 with zero-point terms was off by 0.18 eV on average (8%), and missed our mark on the changes between like reactions (0.28 eV off, or about 100% of their mean size). On those molecules ωB97M-V (7%) and CCSD(T) (5%) met our marks. The highest step of one atom's removal didn't predict the measured activation energies of eight whole etches of Si and SiO₂, and missed our mark. Three of those, all by halogens or their atoms, had a stage for which no path to a stable product was found, and the other five were off by 0.8 eV on average (about 80%). RPBE has no dispersion term, so can put a state that dispersion binds, as it does a large adsorbed molecule, far too high. The methods' agreement is therefore also counted without it. A value “on a cluster” is a hybrid's on the slab, corrected to the named method on a cluster that is cut from it, and so isn't independent of that hybrid's."], "members": [{"member": "H₂O", "note": "Its own record lists a doubt.", "r²SCAN+rVV10": 1.23, "CCSD(T) on a cluster": 1.53, "HSE06-D3(BJ)": 1.39, "rev-vdW-DF2": 1.23, "RPBE": 2.03, "ωB97M-V": 1.43}, {"member": "none", "r²SCAN+rVV10": 1.28, "CCSD(T) on a cluster": 1.47, "HSE06-D3(BJ)": 1.39, "rev-vdW-DF2": 1.24, "RPBE": 1.79, "ωB97M-V": 1.39}], "agreement": {"margin": 0.03, "all methods but CCSD(T) on a cluster and RPBE": {"on_each_member's_sign": {"agree": 2, "disagree": 0}, "on_each_pair's_order": {"agree": 0, "disagree": 1}}, "all methods": {"on_each_member's_sign": {"agree": 2, "disagree": 0}, "on_each_pair's_order": {"agree": 0, "disagree": 1}}, "HSE06-D3(BJ) against r²SCAN+rVV10": {"on_each_member's_sign": {"agree": 2, "disagree": 0}, "on_each_pair's_order": {"agree": 0, "disagree": 0, "too_close_to_tell": 1}, "mean_difference": 0.135, "mean_absolute_difference_as_percent_of_the_mean_size": 10.8, "mean_absolute_difference_in_changes_between_members_as_percent_of_their_mean_size": 100.0}, "rev-vdW-DF2 against r²SCAN+rVV10": {"on_each_member's_sign": {"agree": 2, "disagree": 0}, "on_each_pair's_order": {"agree": 0, "disagree": 0, "too_close_to_tell": 1}, "mean_difference": -0.02, "mean_absolute_difference_as_percent_of_the_mean_size": 1.6, "mean_absolute_difference_in_changes_between_members_as_percent_of_their_mean_size": 80.0}, "ωB97M-V against r²SCAN+rVV10": {"on_each_member's_sign": {"agree": 2, "disagree": 0}, "on_each_pair's_order": {"agree": 0, "disagree": 1}, "mean_difference": 0.155, "mean_absolute_difference_as_percent_of_the_mean_size": 12.4, "mean_absolute_difference_in_changes_between_members_as_percent_of_their_mean_size": 180.0}, "CCSD(T) on a cluster against r²SCAN+rVV10": {"on_each_member's_sign": {"agree": 2, "disagree": 0}, "on_each_pair's_order": {"agree": 0, "disagree": 1}, "mean_difference": 0.245, "mean_absolute_difference_as_percent_of_the_mean_size": 19.5, "mean_absolute_difference_in_changes_between_members_as_percent_of_their_mean_size": 220.0}, "RPBE against r²SCAN+rVV10": {"on_each_member's_sign": {"agree": 2, "disagree": 0}, "on_each_pair's_order": {"agree": 0, "disagree": 1}, "mean_difference": 0.655, "mean_absolute_difference_as_percent_of_the_mean_size": 52.2, "mean_absolute_difference_in_changes_between_members_as_percent_of_their_mean_size": 580.0}}}, {"quantity": "the largest rise on the whole way from the reactants to the products, any desorption included, in eV", "methods_and_checks": ["Plane-wave PAW DFT on slabs in the DFT code, with no zero-point terms. A learned potential proposed the structures, r²SCAN+rVV10 converged them, and any other method is a single point on those. Where 17 saddles from the same search were set against experiments, mostly for small molecules on silicon and metals, r²SCAN+rVV10's energy from the gas was off by 0.38 eV on average (70% of their mean size), and too low in 16. Against seven measured activation energies of eliminations from silanes, halodisilanes and germanes in the gas, r²SCAN+rVV10 with zero-point terms was off by 0.18 eV on average (8%), and missed our mark on the changes between like reactions (0.28 eV off, or about 100% of their mean size). On those molecules ωB97M-V (7%) and CCSD(T) (5%) met our marks. The highest step of one atom's removal didn't predict the measured activation energies of eight whole etches of Si and SiO₂, and missed our mark. Three of those, all by halogens or their atoms, had a stage for which no path to a stable product was found, and the other five were off by 0.8 eV on average (about 80%). RPBE has no dispersion term, so can put a state that dispersion binds, as it does a large adsorbed molecule, far too high. The methods' agreement is therefore also counted without it. A value “on a cluster” is a hybrid's on the slab, corrected to the named method on a cluster that is cut from it, and so isn't independent of that hybrid's."], "members": [{"member": "H₂O", "note": "Its own record lists a doubt.", "r²SCAN+rVV10": 1.23, "CCSD(T) on a cluster": 1.53, "HSE06-D3(BJ)": 1.39, "rev-vdW-DF2": 1.23, "RPBE": 2.03, "ωB97M-V": 1.43}, {"member": "none", "r²SCAN+rVV10": 1.28, "CCSD(T) on a cluster": 1.47, "HSE06-D3(BJ)": 1.39, "rev-vdW-DF2": 1.24, "RPBE": 1.83, "ωB97M-V": 1.39}], "agreement": {"margin": 0.03, "all methods but CCSD(T) on a cluster and RPBE": {"on_each_member's_sign": {"agree": 2, "disagree": 0}, "on_each_pair's_order": {"agree": 0, "disagree": 1}}, "all methods": {"on_each_member's_sign": {"agree": 2, "disagree": 0}, "on_each_pair's_order": {"agree": 0, "disagree": 1}}, "HSE06-D3(BJ) against r²SCAN+rVV10": {"on_each_member's_sign": {"agree": 2, "disagree": 0}, "on_each_pair's_order": {"agree": 0, "disagree": 0, "too_close_to_tell": 1}, "mean_difference": 0.135, "mean_absolute_difference_as_percent_of_the_mean_size": 10.8, "mean_absolute_difference_in_changes_between_members_as_percent_of_their_mean_size": 100.0}, "rev-vdW-DF2 against r²SCAN+rVV10": {"on_each_member's_sign": {"agree": 2, "disagree": 0}, "on_each_pair's_order": {"agree": 0, "disagree": 0, "too_close_to_tell": 1}, "mean_difference": -0.02, "mean_absolute_difference_as_percent_of_the_mean_size": 1.6, "mean_absolute_difference_in_changes_between_members_as_percent_of_their_mean_size": 80.0}, "ωB97M-V against r²SCAN+rVV10": {"on_each_member's_sign": {"agree": 2, "disagree": 0}, "on_each_pair's_order": {"agree": 0, "disagree": 1}, "mean_difference": 0.155, "mean_absolute_difference_as_percent_of_the_mean_size": 12.4, "mean_absolute_difference_in_changes_between_members_as_percent_of_their_mean_size": 180.0}, "CCSD(T) on a cluster against r²SCAN+rVV10": {"on_each_member's_sign": {"agree": 2, "disagree": 0}, "on_each_pair's_order": {"agree": 0, "disagree": 1}, "mean_difference": 0.245, "mean_absolute_difference_as_percent_of_the_mean_size": 19.5, "mean_absolute_difference_in_changes_between_members_as_percent_of_their_mean_size": 220.0}, "RPBE against r²SCAN+rVV10": {"on_each_member's_sign": {"agree": 2, "disagree": 0}, "on_each_pair's_order": {"agree": 0, "disagree": 1}, "mean_difference": 0.675, "mean_absolute_difference_as_percent_of_the_mean_size": 53.8, "mean_absolute_difference_in_changes_between_members_as_percent_of_their_mean_size": 500.0}}}, {"quantity": "the saddle's energy from the gas, in eV", "methods_and_checks": ["Plane-wave PAW DFT on slabs in the DFT code, with no zero-point terms. A learned potential proposed the structures, r²SCAN+rVV10 converged them, and any other method is a single point on those. Where 17 saddles from the same search were set against experiments, mostly for small molecules on silicon and metals, r²SCAN+rVV10's energy from the gas was off by 0.38 eV on average (70% of their mean size), and too low in 16. Against seven measured activation energies of eliminations from silanes, halodisilanes and germanes in the gas, r²SCAN+rVV10 with zero-point terms was off by 0.18 eV on average (8%), and missed our mark on the changes between like reactions (0.28 eV off, or about 100% of their mean size). On those molecules ωB97M-V (7%) and CCSD(T) (5%) met our marks. The highest step of one atom's removal didn't predict the measured activation energies of eight whole etches of Si and SiO₂, and missed our mark. Three of those, all by halogens or their atoms, had a stage for which no path to a stable product was found, and the other five were off by 0.8 eV on average (about 80%). RPBE has no dispersion term, so can put a state that dispersion binds, as it does a large adsorbed molecule, far too high. The methods' agreement is therefore also counted without it. A value “on a cluster” is a hybrid's on the slab, corrected to the named method on a cluster that is cut from it, and so isn't independent of that hybrid's."], "members": [{"member": "H₂O", "note": "Its own record lists a doubt.", "r²SCAN+rVV10": 0.69, "CCSD(T) on a cluster": 1.05, "HSE06-D3(BJ)": 0.91, "rev-vdW-DF2": 0.76, "RPBE": 1.93, "ωB97M-V": 0.94}, {"member": "none", "r²SCAN+rVV10": 1.12, "CCSD(T) on a cluster": 1.33, "HSE06-D3(BJ)": 1.25, "rev-vdW-DF2": 1.12, "RPBE": 1.83, "ωB97M-V": 1.25}], "agreement": {"margin": 0.03, "all methods but CCSD(T) on a cluster and RPBE": {"on_each_member's_sign": {"agree": 2, "disagree": 0}, "on_each_pair's_order": {"agree": 1, "disagree": 0}}, "all methods": {"on_each_member's_sign": {"agree": 2, "disagree": 0}, "on_each_pair's_order": {"agree": 0, "disagree": 1}}, "HSE06-D3(BJ) against r²SCAN+rVV10": {"on_each_member's_sign": {"agree": 2, "disagree": 0}, "on_each_pair's_order": {"agree": 1, "disagree": 0}, "mean_difference": 0.175, "mean_absolute_difference_as_percent_of_the_mean_size": 19.3, "mean_absolute_difference_in_changes_between_members_as_percent_of_their_mean_size": 20.9}, "rev-vdW-DF2 against r²SCAN+rVV10": {"on_each_member's_sign": {"agree": 2, "disagree": 0}, "on_each_pair's_order": {"agree": 1, "disagree": 0}, "mean_difference": 0.035, "mean_absolute_difference_as_percent_of_the_mean_size": 3.9, "mean_absolute_difference_in_changes_between_members_as_percent_of_their_mean_size": 16.3}, "ωB97M-V against r²SCAN+rVV10": {"on_each_member's_sign": {"agree": 2, "disagree": 0}, "on_each_pair's_order": {"agree": 1, "disagree": 0}, "mean_difference": 0.19, "mean_absolute_difference_as_percent_of_the_mean_size": 21.0, "mean_absolute_difference_in_changes_between_members_as_percent_of_their_mean_size": 27.9}, "CCSD(T) on a cluster against r²SCAN+rVV10": {"on_each_member's_sign": {"agree": 2, "disagree": 0}, "on_each_pair's_order": {"agree": 1, "disagree": 0}, "mean_difference": 0.285, "mean_absolute_difference_as_percent_of_the_mean_size": 31.5, "mean_absolute_difference_in_changes_between_members_as_percent_of_their_mean_size": 34.9}, "RPBE against r²SCAN+rVV10": {"on_each_member's_sign": {"agree": 2, "disagree": 0}, "on_each_pair's_order": {"agree": 0, "disagree": 1}, "mean_difference": 0.975, "mean_absolute_difference_as_percent_of_the_mean_size": 107.7, "mean_absolute_difference_in_changes_between_members_as_percent_of_their_mean_size": 123.3}}}, {"quantity": "the adsorption energy, in eV", "methods_and_checks": ["Plane-wave PAW DFT on slabs in the DFT code, with no zero-point terms. A learned potential proposed the structures, r²SCAN+rVV10 converged them, and any other method is a single point on those. Where 17 saddles from the same search were set against experiments, mostly for small molecules on silicon and metals, r²SCAN+rVV10's energy from the gas was off by 0.38 eV on average (70% of their mean size), and too low in 16. Against seven measured activation energies of eliminations from silanes, halodisilanes and germanes in the gas, r²SCAN+rVV10 with zero-point terms was off by 0.18 eV on average (8%), and missed our mark on the changes between like reactions (0.28 eV off, or about 100% of their mean size). On those molecules ωB97M-V (7%) and CCSD(T) (5%) met our marks. The highest step of one atom's removal didn't predict the measured activation energies of eight whole etches of Si and SiO₂, and missed our mark. Three of those, all by halogens or their atoms, had a stage for which no path to a stable product was found, and the other five were off by 0.8 eV on average (about 80%). RPBE has no dispersion term, so can put a state that dispersion binds, as it does a large adsorbed molecule, far too high. The methods' agreement is therefore also counted without it. A value “on a cluster” is a hybrid's on the slab, corrected to the named method on a cluster that is cut from it, and so isn't independent of that hybrid's."], "members": [{"member": "H₂O", "note": "Its own record lists a doubt.", "r²SCAN+rVV10": -0.54, "CCSD(T) on a cluster": -0.48, "HSE06-D3(BJ)": -0.48, "rev-vdW-DF2": -0.47, "RPBE": -0.1, "ωB97M-V": -0.49}, {"member": "none", "r²SCAN+rVV10": -0.16, "CCSD(T) on a cluster": -0.13, "HSE06-D3(BJ)": -0.14, "rev-vdW-DF2": -0.12, "RPBE": 0.04, "ωB97M-V": -0.13}], "agreement": {"margin": 0.03, "all methods but CCSD(T) on a cluster and RPBE": {"on_each_member's_sign": {"agree": 2, "disagree": 0}, "on_each_pair's_order": {"agree": 1, "disagree": 0}}, "all methods": {"on_each_member's_sign": {"agree": 1, "disagree": 1}, "on_each_pair's_order": {"agree": 1, "disagree": 0}}, "HSE06-D3(BJ) against r²SCAN+rVV10": {"on_each_member's_sign": {"agree": 2, "disagree": 0}, "on_each_pair's_order": {"agree": 1, "disagree": 0}, "mean_difference": 0.04, "mean_absolute_difference_as_percent_of_the_mean_size": 11.4, "mean_absolute_difference_in_changes_between_members_as_percent_of_their_mean_size": 10.5}, "rev-vdW-DF2 against r²SCAN+rVV10": {"on_each_member's_sign": {"agree": 2, "disagree": 0}, "on_each_pair's_order": {"agree": 1, "disagree": 0}, "mean_difference": 0.055, "mean_absolute_difference_as_percent_of_the_mean_size": 15.7, "mean_absolute_difference_in_changes_between_members_as_percent_of_their_mean_size": 7.9}, "ωB97M-V against r²SCAN+rVV10": {"on_each_member's_sign": {"agree": 2, "disagree": 0}, "on_each_pair's_order": {"agree": 1, "disagree": 0}, "mean_difference": 0.04, "mean_absolute_difference_as_percent_of_the_mean_size": 11.4, "mean_absolute_difference_in_changes_between_members_as_percent_of_their_mean_size": 5.3}, "CCSD(T) on a cluster against r²SCAN+rVV10": {"on_each_member's_sign": {"agree": 2, "disagree": 0}, "on_each_pair's_order": {"agree": 1, "disagree": 0}, "mean_difference": 0.045, "mean_absolute_difference_as_percent_of_the_mean_size": 12.9, "mean_absolute_difference_in_changes_between_members_as_percent_of_their_mean_size": 7.9}, "RPBE against r²SCAN+rVV10": {"on_each_member's_sign": {"agree": 1, "disagree": 1}, "on_each_pair's_order": {"agree": 1, "disagree": 0}, "mean_difference": 0.32, "mean_absolute_difference_as_percent_of_the_mean_size": 91.4, "mean_absolute_difference_in_changes_between_members_as_percent_of_their_mean_size": 63.2}}}, {"quantity": "the reaction energy, in eV", "methods_and_checks": ["Plane-wave PAW DFT on slabs in the DFT code, with no zero-point terms. A learned potential proposed the structures, r²SCAN+rVV10 converged them, and any other method is a single point on those. Where 17 saddles from the same search were set against experiments, mostly for small molecules on silicon and metals, r²SCAN+rVV10's energy from the gas was off by 0.38 eV on average (70% of their mean size), and too low in 16. Against seven measured activation energies of eliminations from silanes, halodisilanes and germanes in the gas, r²SCAN+rVV10 with zero-point terms was off by 0.18 eV on average (8%), and missed our mark on the changes between like reactions (0.28 eV off, or about 100% of their mean size). On those molecules ωB97M-V (7%) and CCSD(T) (5%) met our marks. The highest step of one atom's removal didn't predict the measured activation energies of eight whole etches of Si and SiO₂, and missed our mark. Three of those, all by halogens or their atoms, had a stage for which no path to a stable product was found, and the other five were off by 0.8 eV on average (about 80%). RPBE has no dispersion term, so can put a state that dispersion binds, as it does a large adsorbed molecule, far too high. The methods' agreement is therefore also counted without it. A value “on a cluster” is a hybrid's on the slab, corrected to the named method on a cluster that is cut from it, and so isn't independent of that hybrid's. A relay comes back unchanged, so it can't change this energy. Any differences here only show which forms of the surface and the product each case's search found."], "members": [{"member": "H₂O", "note": "Its own record lists a doubt.", "r²SCAN+rVV10": 0.67, "CCSD(T) on a cluster": 0.73, "HSE06-D3(BJ)": 0.86, "rev-vdW-DF2": 0.66, "RPBE": 0.47, "ωB97M-V": 0.74}, {"member": "none", "r²SCAN+rVV10": 0.67, "CCSD(T) on a cluster": 0.73, "HSE06-D3(BJ)": 0.86, "rev-vdW-DF2": 0.66, "RPBE": 0.47, "ωB97M-V": 0.74}], "agreement": {"margin": 0.03, "all methods but CCSD(T) on a cluster and RPBE": {"on_each_member's_sign": {"agree": 2, "disagree": 0}, "on_each_pair's_order": {"agree": 0, "disagree": 0, "too_close_to_tell": 1}}, "all methods": {"on_each_member's_sign": {"agree": 2, "disagree": 0}, "on_each_pair's_order": {"agree": 0, "disagree": 0, "too_close_to_tell": 1}}, "HSE06-D3(BJ) against r²SCAN+rVV10": {"on_each_member's_sign": {"agree": 2, "disagree": 0}, "on_each_pair's_order": {"agree": 0, "disagree": 0, "too_close_to_tell": 1}, "mean_difference": 0.19, "mean_absolute_difference_as_percent_of_the_mean_size": 28.4, "mean_absolute_difference_in_changes_between_members_as_percent_of_their_mean_size": null}, "rev-vdW-DF2 against r²SCAN+rVV10": {"on_each_member's_sign": {"agree": 2, "disagree": 0}, "on_each_pair's_order": {"agree": 0, "disagree": 0, "too_close_to_tell": 1}, "mean_difference": -0.01, "mean_absolute_difference_as_percent_of_the_mean_size": 1.5, "mean_absolute_difference_in_changes_between_members_as_percent_of_their_mean_size": null}, "ωB97M-V against r²SCAN+rVV10": {"on_each_member's_sign": {"agree": 2, "disagree": 0}, "on_each_pair's_order": {"agree": 0, "disagree": 0, "too_close_to_tell": 1}, "mean_difference": 0.07, "mean_absolute_difference_as_percent_of_the_mean_size": 10.4, "mean_absolute_difference_in_changes_between_members_as_percent_of_their_mean_size": null}, "CCSD(T) on a cluster against r²SCAN+rVV10": {"on_each_member's_sign": {"agree": 2, "disagree": 0}, "on_each_pair's_order": {"agree": 0, "disagree": 0, "too_close_to_tell": 1}, "mean_difference": 0.06, "mean_absolute_difference_as_percent_of_the_mean_size": 9.0, "mean_absolute_difference_in_changes_between_members_as_percent_of_their_mean_size": null}, "RPBE against r²SCAN+rVV10": {"on_each_member's_sign": {"agree": 2, "disagree": 0}, "on_each_pair's_order": {"agree": 0, "disagree": 0, "too_close_to_tell": 1}, "mean_difference": -0.2, "mean_absolute_difference_as_percent_of_the_mean_size": 29.9, "mean_absolute_difference_in_changes_between_members_as_percent_of_their_mean_size": null}}}]}